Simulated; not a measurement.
{"formula": "Co2VSi", "space_group": "Fm-3m", "property": "magnetic ground state among collinear orders", "method": {"name": "r²SCAN", "program": "dft", "known_error": "On metals of V to Ni other than oxides and halides in our tests, it told rightly whether a magnet has a net moment or is an antiferromagnet in 82 of 96, made strong magnets' net moments 14% too large on average, and gave moments to 13 of 22 that have no magnetic order."}, "notes": ["The moments are spins alone, and a site's is that within a sphere whose radius is about 0.4 of its atom's shortest bond.", "The polarisation is averaged over about 0.1 eV.", "r²SCAN can give a metal moments that are too large, or that the real one lacks, and can choose the wrong order."], "caution": "Some of these results are doubtful; see the notes after them.", "structure": {"cell": {"a": 5.63}, "sites": [["Co", "8c", 0.25, 0.25, 0.25], ["V", "4a", 0, 0, 0], ["Si", "4b", 0.5, 0.5, 0.5]], "relaxed_in": "r²SCAN", "starting_structure": "a calculated one from the Materials Project"}, "values": {"magnetic_order": "ferromagnetic", "kind_of_order_is_decided_in_this_method": true, "net_moment_μB_per_formula_unit": 3.0, "magnetisation_T": 0.78, "site_moments_μB": {"Co": 1.2, "V": 0.69}, "spin_polarisation_at_fermi_level_percent": 100, "whole_band_gap_of_the_insulating_spin_eV": 1.13, "list_of_orders": [{"order": "parallel spins", "energy_meV_per_magnetic_atom": 0}, {"order": "spins opposed in 1/4 of the Co–V pairs at 2.44 Å and 1/3 of the Co–Co pairs at 2.81 Å (0.5 μB on V)", "energy_meV_per_magnetic_atom": 84}, {"order": "spins opposed in 2/3 of the Co–Co pairs at 2.81 Å (no moment on V)", "energy_meV_per_magnetic_atom": 107}]}, "ground_state": {"method": "r²SCAN", "program": "dft", "energy_above_hull_meV_per_atom": 0}, "notes_on_the_results": {"notes": ["By their coarse meshes of k-points, the list's energies can be several meV off.", "This is the lowest state found from ten collinear starts. The list's distances and energies, per Co or V atom, are from rougher runs with fewer k-points, on the structure relaxed from parallel spins. With the two compared states relaxed and with the full k-points, the best other state of short period lies 99 meV per Co or V atom higher. An order that turns over less often, as with two layers up and two down, lies closer to parallel spins, at +84 meV per Co or V atom in the rougher runs, but isn't counted as the best other state. The list leaves out further states, from +110 up.", "It is a half-metal, with its gap in the minority spin."]}}